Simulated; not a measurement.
{"formula": "FeGe2", "space_group": "I4/mcm", "property": "a calculation that gave no result", "of": "relaxed structure and ground state", "method": {"name": "OFR2", "program": "VASP 6.6.1", "in_general": "The crystal is relaxed with density functional theory in VASP, a plane-wave PAW code, using OFR2, a meta-GGA functional that takes the density's Laplacian in place of the orbitals' kinetic energy, with spin. DFT starts from a learned potential's guess (PET-MAD or PET-OMat) where that lies near the starting structure, and from the starting structure too where the guess goes far. A few collinear magnetic orders are tried wherever a moment survives, and the relaxation keeps the starting symmetry unless such an order lowers it. All this is at 0 K, for perfectly ordered crystals, without zero-point energy, spin–orbit coupling, a Hubbard U or long-range dispersion forces. VASP gives the energies, forces and stresses, and our own optimiser moves the atoms and the cell, with the stress corrected for the finite cutoff. In our tests 14 of 17 magnets with up to four atoms gave a result, for 4 to 38 core-hours each, and most larger ones hadn't after three hours on 16 CPUs. Its stress missed its energy's slope by enough to move the volumes of elemental H, Mn and Fe by 4 to 5%, and its forces on Zr were noisy by up to 0.08 eV/Å. Two elements that it doesn't take here converged in it to energies that seem too low by over 0.1 eV per atom, and a compound could do the same."}, "notes": ["Its times may leave out other runs that it had begun."], "structure": {"relaxed_in": null, "starting_structure": "a calculated one from the Materials Project", "before_relaxation": {"space_group": "I4/mcm", "cell": {"a": 5.919, "c": 4.903}, "sites": [["Fe", "4a", 0, 0, 0.25], ["Ge", "8h", 0.1549, 0.6549, 0]]}}, "notes_on_the_results": {"notes": ["The electrons settled in another state when the bands were calculated."]}, "run_times": {"this_calculation": ["VASP, OFR2 single point, 13 runs (light settings): from 98 s (6 atoms, 7×7×7 k-mesh) to 22 min (12 atoms, 128 k-points, spin-polarised) on 4 vCPUs, summing to 90 min.", "VASP, OFR2 single point, 12 runs (spin-polarised): from 4.6 min (12 atoms, 144 k-points, light settings) to 1.7 h (24 atoms, 128 k-points) on 16 vCPUs (AMD EPYC), summing to 4.3 h.", "The learned potential PET-OMat, finite-difference Hessian to precondition DFT's relaxation, 6 runs: from 6 s (6 atoms) to 14 s (12 atoms) on 4 vCPUs (AMD EPYC), summing to 56 s.", "VASP, OFR2 relaxation, 5 runs (spin-polarised): from 23 min (6 atoms, 256 k-points, 4 steps) to 1.9 h (12 atoms, 288 k-points, 7 steps) on 16 vCPUs, summing to 4.3 h.", "VASP, OFR2 relaxation (24 atoms, 75 k-points, spin-polarised, 5 steps): 3.1 h on 32 vCPUs (AMD EPYC).", "VASP, OFR2 single point with band energies, 3 runs (12 atoms, 288 k-points, bands at 406 k-points, spin-polarised): 42 to 76 min each on 16 vCPUs (AMD EPYC), summing to 2.8 h.", "Together these used 286 vCPU-hours."]}}